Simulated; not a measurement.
{"formula": "Y2RhPtAl4", "space_group": "Amm2", "property": "orbital make-up of the electronic states", "method": {"name": "r²SCAN, with Löwdin's projections of the states", "program": "our DFT code", "known_error": "In our tests on 61 crystals, our DFT code and VASP agreed within 0.05 eV on a centre and 1 point on a share nine times in ten, but another choice of orbitals often changes a share by 10 to 60% of itself, and typically moves a centre by 0.1 eV, or by 0.3 for an early metal's d and 0.7 for a metal's p."}, "notes": ["Our DFT code projects the states on free atoms' orbitals, made orthogonal by Löwdin's method, and our own script averages over energy, so counts and shares are approximate.", "A shell's centre is the mean energy of the middle 80% of its filled states, over all its element's atoms, and its marks are the means around their 10% and 90% points. Its count includes its share of the bonds, so a formally empty shell has one too.", "Energies are from the Fermi level, and states are counted down to −12 eV, or −17 for Y 4d and Al 3p. A shell may have gaps between its marks, so its centre is a mean and needn't be a level. Weight in a distant band can pull a mark far out, and the centre too.", "Densities of states are of both spins, and are converged to about 5%, except beside narrow peaks and in dips. Those at the Fermi level are averaged over about 0.1 eV, so beside a steep edge they take in its tail.", "The rest of the states lies in shells that aren't named, such as most elements' outer s, or in no orbital, as between the atoms. Most metals' empty p shells aren't projected on, so their neighbours' counts and shares take in part of that weight.", "The d shell of Y is wide enough to take in part of the neighbours' states, so its weight in the filled states and at the Fermi level can be too high.", "These states are calculated without spin–orbit coupling, which would split Pt 5d."], "structure": {"cell": {"a": 7.041, "b": 4.191, "c": 10.31}, "sites": [["Y", "2a", 0, 0, 0], ["Y", "2b", 0.5, 0, 0.1294], ["Rh", "2a", 0, 0, 0.276], ["Pt", "2b", 0.5, 0, 0.8491], ["Al", "4c", 0.1932, 0, 0.7179], ["Al", "4c", 0.3028, 0, 0.4089]], "relaxed_in": "r²SCAN", "starting_structure": "a calculated one from the Open Quantum Materials Database"}, "values": {"filled_shells": {"Y 4d": {"electrons_per_atom": 2.0, "centre_eV": -2.37, "lower_mark_eV": -5.9, "upper_mark_eV": -0.3}, "Rh 4d": {"electrons_per_atom": 8.5, "centre_eV": -2.8, "lower_mark_eV": -4.3, "upper_mark_eV": -1.3}, "Pt 5d": {"electrons_per_atom": 9.0, "centre_eV": -4.17, "lower_mark_eV": -5.6, "upper_mark_eV": -2.4}, "Al 3p": {"electrons_per_atom": 2.2, "centre_eV": -2.92, "lower_mark_eV": -6.5, "upper_mark_eV": -0.5}}, "states_at_the_fermi_level_per_eV_per_atom": 0.56, "mean_states_per_eV_per_atom_in_ranges_from_the_fermi_level": {"−1.5 to 0 eV": 0.56, "−0.3 to 0 eV": 0.59, "0 to 0.3 eV": 0.46, "0 to 1.5 eV": 0.33}, "shares_at_the_fermi_level_percent": {"Y 4d": 39, "Al 3p": 38, "Rh 4d": 8, "Pt 5d": 4, "the rest": 12}, "states_at_the_fermi_level_per_eV_per_atom_of_its_element": {"Y 4d": 0.88, "Rh 4d": 0.36, "Pt 5d": 0.17, "Al 3p": 0.42}}, "ground_state": {"method": "r²SCAN", "program": "our DFT code", "energy_above_hull_meV_per_atom": 25, "magnetic_order": "none"}, "notes_on_the_results": {"notes": ["Within 1.5 eV of the Fermi level the density of states, per eV and atom and averaged over about 0.1 eV, is highest (0.64) at the upper end of that range. Within 1.5 eV of the Fermi level it is lowest (0.22) at +0.90 eV."]}, "run_times": {"this_property": ["Our DFT code, r²SCAN single point with density of states (8 atoms, 405 k-points, 2,890-point k-mesh for the density of states): 32 s on 16 vCPUs (AMD EPYC)."]}}